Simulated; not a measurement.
{"formula": "Tb2GeNbN5", "space_group": "Cmc2_1", "property": "effective masses", "method": {"name": "r²SCAN without spin–orbit coupling or phonons, as the bare bands' conductivity masses, averaged over each edge's carriers at 300 K", "program": "Our DFT code and BoltzTraP2 26.3.1"}, "notes": ["A carrier's mass is the harmonic mean over directions.", "The distance to the next band is the least at one k-point, among the states within 0.1 eV of the edge.", "Real 4f levels, which are left out, can lie within the gap, and then take the place of a band edge.", "Coordinates of k are in the reciprocal axes of the conventional cell.", "The remaining notes are on the crystal's structure and ground state.", "Tb is calculated as trivalent, with its 4f electrons held in the core, so their moment and levels are left out. Its PAW file is pslibrary's, regenerated with an added f projector that was set by agreement with VASP."], "caution": "Some of these results are doubtful; see the notes after them.", "values": {"electron_mass_mₑ": 0.45, "electron_masses_by_direction_mₑ": {"along a": 0.22, "along c": 0.83, "along b": 1.2}, "electron_density_of_states_mass_mₑ": 0.57, "effective_density_of_conduction_states_at_300_K_per_cm3": 1.1e+19, "conduction_bottom_at": "zone-boundary point k = (0, 1, 0)", "distance_to_the_next_conduction_band_eV": 0.89, "hole_mass_mₑ": 0.92, "hole_masses_by_direction_mₑ": {"along c": 0.66, "along a": 0.83, "along b": 1.8}, "hole_density_of_states_mass_mₑ": 0.96, "effective_density_of_valence_states_at_300_K_per_cm3": 2.4e+19, "valence_top_at": "Γ", "distance_to_the_next_valence_band_eV": 0.03}, "structure": {"cell": {"a": 3.169, "b": 13.67, "c": 10.101}, "sites": [["Tb", "4a", 0, 0.117, 0], ["Tb", "4a", 0, 0.1298, 0.4297], ["Ge", "4a", 0, 0.4915, 0.237], ["Nb", "4a", 0, 0.2251, 0.7067], ["N", "4a", 0, 0.0557, 0.6629], ["N", "4a", 0, 0.2859, 0.0691], ["N", "4a", 0, 0.2976, 0.3422], ["N", "4a", 0, 0.3695, 0.7038], ["N", "4a", 0, 0.4996, 0.4193]], "relaxed_in": "r²SCAN", "starting_structure": "a calculated one from the Alexandria database"}, "ground_state": {"method": "r²SCAN", "program": "our DFT code", "energy_above_hull_meV_per_atom": 0, "magnetic_order_without_4f_moments": "none"}, "notes_on_the_results": {"notes": ["The gap of these bands, 0.56 eV, is well under HSE06's, 1.04, so a light band's mass is probably too light.", "The remaining notes are on the crystal's structure and ground state.", "At its size, the gap in r²SCAN is typically 20 to 40% too narrow, by our tests, and can be under half the real one."], "on_the_method": {"known_error": "These bands' gap is far from HSE06's, which our tests don't cover, and a light band's mass can then be off by a factor of two or more."}}, "run_times": {"this_property": ["Our DFT code, r²SCAN single point with band energies, 6 runs (18 atoms, 120 k-points): from 15 s to 37 s (both of those: bands at 320 k-points) on 16 vCPUs, summing to 2.8 min.", "BoltzTraP2, band interpolation and Boltzmann transport (18 atoms, 5 bands, 628 irreducible k-points): 18 s on 4 vCPUs (AMD EPYC).", "Together these used 46 vCPU-minutes."]}}